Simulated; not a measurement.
{"formula": "CaAuSb", "space_group": "P6_3mc", "property": "surface energy and work function", "of": {"face": "(1 0 -1 0)", "termination": "half a plane of Ca, with AuSb at 1.34 Å beneath it as cut"}, "method": {"name": "r²SCAN on a slab", "program": "dft", "known_error": "In our r²SCAN tests, work functions were 0.2 eV too low on average and up to 0.7 (37 faces of 16 crystals), and five elements' mean surface energies within 21% of measurement; compounds' are untested."}, "notes": ["The surface stress is rough: in our test on one face of a metal, it went from 0.8 to 1.9 N/m with the mesh and the thickness.", "The cut leaves half of one plane on each side, and a face that ends in a whole plane can have very different values.", "The cut breaks 16.0 Ca–Au (3.19 to 3.54 Å), 16.0 Ca–Sb (3.27 to 3.45 Å) and 5.3 Au–Sb (2.72 Å) bonds per nm², for the two new faces together.", "The slab is bare and stoichiometric. A learned potential (PET-OMat) chose its cut and starting positions, from which r²SCAN relaxed it, with its middle held. A reconstruction may have been missed, and no other thickness was tried.", "The values leave out spin–orbit coupling."], "structure": {"cell": {"a": 4.652, "c": 8.045}, "sites": [["Ca", "2a", 0, 0, 0], ["Au", "2b", "1/3", "2/3", 0.2132], ["Sb", "2b", "1/3", "2/3", 0.7688]], "relaxed_in": "r²SCAN", "starting_structure": "a calculated one from the Materials Cloud three-dimensional crystals database, as copied in the data set Massive Atomic Diversity", "slab": {"atoms": 24, "thickness_A": 16.1, "surface_cell": {"a": 4.65, "b": 8.05, "gamma": 90.0}}}, "values": {"surface_energy_J_per_m2": 0.84, "work_function_eV": 2.19, "tensile_surface_stress_averaged_over_directions_N_per_m": -0.6, "outer_atoms_move_out_from_slab_middle_A": {"Ca": -0.53}}, "ground_state": {"method": "r²SCAN", "program": "dft", "energy_above_hull_meV_per_atom": 0, "magnetic_order": "none"}, "notes_on_the_results": {"notes": ["The slab has a gap of 0.13 eV, at whose middle the Fermi level is taken.", "Another cut of this face gives 0.87 J/m²."]}, "run_times": {"this_property": ["The learned potential PET-OMat, first guess at the structure, which DFT may not use (6 atoms): 9 s on 4 vCPUs (AMD EPYC).", "The learned potential PET-OMat, screening and relaxations of candidate slabs, 3 runs (at most 112 atoms): from 30 s (1 face) to 4.6 min (13 faces) on 16 vCPUs (AMD EPYC), summing to 6.1 min.", "r²SCAN relaxation in a fixed cell, 6 runs (cell with vacuum): from 18 s (12 atoms, 64 k-points, 6 steps) to 5.5 min (60 atoms, 16 k-points, 8 steps) on 16 vCPUs (AMD EPYC), summing to 9.7 min.", "r²SCAN single point, 7 runs: from 33 s (12 atoms, 756 k-points) to 3.9 min (60 atoms, 30 k-points, cell with vacuum) on 16 vCPUs (AMD EPYC), summing to 8.7 min.", "r²SCAN single point, 4 runs: from 20 s (6 atoms, 1,296 k-points) to 1.9 min (6 atoms, 1,380 k-points) on 4 vCPUs (AMD EPYC), summing to 4.2 min.", "r²SCAN single point with band energies (24 atoms, 84 k-points, bands at 22 k-points, cell with vacuum): 76 s on 16 vCPUs (AMD EPYC).", "Together these used 7.2 vCPU-hours.", "These runs were for 6 cuts of its faces together."]}}